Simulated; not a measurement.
{"material": "AuZn on SiGe(110)", "family": "metallic compounds on silicon and germanium", "design": {"semiconductor": "SiGe", "face": "(110)", "contact": "AuZn"}, "name": "AuZn on SiGe(110)", "semiconductor": "SiGe", "semiconductor_face": "(110)", "contact": "AuZn", "contact_structure": "relaxed from COD 1510322", "contact_space_group": "Pm-3m", "spin": "none, so any magnetic order is left out", "terminating_element": null, "segregated_element": null, "method": "Periodic cells of alternating semiconductor and contact, each with two interfaces and its own orientation of the contact, which takes the strain. The learned potential PET-MAD chose each cell's endings and arrangement. Our DFT code then relaxed all but the semiconductor's middle in r²SCAN (PAW, 480 eV). A barrier joins r²SCAN's Fermi level to the bulk's HSE06 band edges through the electrostatic potential in that middle, with spin–orbit coupling in the valence edge. It and the interface energy are means of the cell's two interfaces. The interface energy is against the bulk semiconductor and the strained contact, whose strain energy is the learned potential's, at the chemical potentials given, and against the pure element for any added atoms. A relaxation has settled once its forces are under 0.12 eV/Å and the next step promises under 0.03 eV, or once they are under 0.35 eV/Å and two steps have gained under 0.03 eV.", "check_against_measurements": {"summary": "This method failed its comparison with measurements on such contacts. Against published barriers of 12 compound contacts on Si and Ge, half of them sputtered nitrides and most with one reading, it was 0.30 eV off (root mean square). The difference between two contacts was 0.36 eV off, which is worse than the 0.26 eV of predicting none, and had the right sign in only 7 of 18 pairs that differ by 0.2 eV or more. Three of the nitrides, including the worst miss, had an amorphous layer at the interface, which the calculation lacks, but it fails without them too. SiGe and interface energies are unchecked. So these values are this method's, and aren't known to be a real contact's.", "properties": {}}, "notes": ["every interface is clean and at 0 K; the search lets the outer 3 to 4 Å of each crystal mix, which for a reactive metal can take up most or all of the contact, as that may be only 11 Å thick", "the search is short and can miss the lowest arrangement, and the barriers have no image lowering or band bending", "the k-mesh is shifted to leave out the zone's centre, so states at a band's very edge aren't sampled; a negative barrier means that the Fermi level lies in the band, and its size is rough", "VASP supplied the band edges' small steps from the k-mesh to the true extrema, and the spin–orbit shift", "SiGe is an ordered crystal, which stands for the alloy with equal parts"], "caution": "Some of these results are doubtful; see the notes after them.", "electron_barrier_eV": 0.84, "hole_barrier_eV": 0.2, "hse06_band_gap_eV": 1.03, "interface_energy_J_per_m2": 0.72, "values_are": "means over the cells", "cells_without_a_result": 0, "barrier_standard_error_eV": 0.07, "barrier_standard_error_is": "from the 0.14 eV by which such a contact's cells usually scatter", "chemical_potentials_against_the_elements_eV": {"Si": 0.01, "Ge": 0.01, "Au": -0.22, "Zn": -0.22}, "cells": [{"contact_face": "(110)", "contact_strains_percent": [1.7, 1.7], "area_angstrom2": 43.5, "formula": "Au21Ge26Si26Zn21", "electron_barrier_eV": 0.71, "hole_barrier_eV": 0.32, "interface_energy_J_per_m2": 0.68, "k_mesh": [6, 4, 1], "largest_force_eV_per_angstrom": 0.072, "relaxation_settled": true, "thickest_mixed_layer_angstrom": 0.0, "contact_atoms": 42, "contact_atoms_over_3.6_angstrom_from_the_semiconductors": 30, "structure_from_the_learned_potential": {"lattice_angstrom": [[0.0, 5.545, 0.0], [-7.841, 0.0, 0.0], [-2.61, -1.912, 41.189]], "species": ["Au", "Zn", "Zn", "Zn", "Au", "Au", "Zn", "Au", "Au", "Au", "Zn", "Zn", "Si", "Si", "Ge", "Ge", "Ge", "Si", "Ge", "Si", "Si", "Si", "Ge", "Ge", "Si", "Si", "Ge", "Ge", "Si", "Si", "Ge", "Ge", "Si", "Si", "Ge", "Ge", "Si", "Si", "Ge", "Ge", "Si", "Si", "Ge", "Ge", "Si", "Si", "Ge", "Ge", "Si", "Si", "Ge", "Ge", "Ge", "Ge", "Si", "Si", "Si", "Ge", "Si", "Ge", "Ge", "Ge", "Si", "Si", "Zn", "Zn", "Au", "Au", "Au", "Zn", "Au", "Au", "Zn", "Zn", "Zn", "Au", "Au", "Zn", "Au", "Zn", "Au", "Zn", "Au", "Zn", "Au", "Zn", "Au", "Zn", "Au", "Zn", "Au", "Zn", "Au", "Zn"], "cartesian_positions_angstrom": [[-4.974, 1.36, -16.427], [-2.378, 0.832, -16.302], [-5.109, 4.16, -16.234], [-7.582, 2.806, -16.061], [-2.31, 3.663, -16.212], [-7.646, 5.584, -15.992], [-3.843, 2.564, -14.291], [-3.876, 5.316, -14.056], [-1.403, 1.744, -13.99], [-6.289, 1.738, -13.916], [-1.259, 4.66, -13.904], [-6.421, 4.58, -13.85], [-1.91, 2.717, -11.822], [-5.903, 2.738, -11.779], [-3.9, 4.132, -11.782], [0.003, 4.195, -11.7], [-1.961, 1.382, -9.823], [-3.909, 5.534, -9.83], [-5.865, 1.374, -9.806], [0.003, 5.58, -9.782], [-1.96, 2.769, -7.857], [-5.871, 2.771, -7.85], [-3.912, 4.162, -7.849], [-7.836, 4.157, -7.846], [-3.918, 0.002, -5.884], [0.002, -0.003, -5.883], [-5.878, 1.388, -5.883], [-1.956, 1.388, -5.887], [-1.96, 2.772, -3.921], [-5.881, 2.772, -3.921], [-3.921, 4.158, -3.921], [0.0, 4.158, -3.921], [0.0, 0.0, -1.96], [-3.921, 0.0, -1.96], [-1.96, 1.386, -1.96], [-5.881, 1.386, -1.96], [-5.881, 2.772, 0.0], [-1.96, 2.772, 0.0], [0.0, 4.158, 0.0], [-3.921, 4.158, 0.0], [-3.921, 0.0, 1.96], [0.0, 0.0, 1.96], [-5.881, 1.386, 1.96], [-1.96, 1.386, 1.96], [-1.96, 2.772, 3.921], [-5.881, 2.772, 3.921], [-3.921, 4.158, 3.921], [0.0, 4.158, 3.921], [-0.004, -0.003, 5.882], [-3.924, 0.002, 5.883], [-1.962, 1.389, 5.889], [-5.884, 1.389, 5.886], [-7.847, 4.158, 7.848], [-3.923, 4.164, 7.851], [-5.881, 2.773, 7.852], [-1.972, 2.771, 7.86], [-0.013, 5.574, 9.788], [-5.88, 1.366, 9.804], [-3.924, 5.526, 9.837], [-1.976, 1.378, 9.824], [-0.012, 4.183, 11.703], [-3.922, 4.118, 11.787], [-5.923, 2.725, 11.778], [-1.929, 2.713, 11.824], [-6.453, 4.588, 13.859], [-1.284, 4.646, 13.908], [-6.319, 1.731, 13.916], [-1.444, 1.732, 13.988], [-3.895, 5.297, 14.066], [-3.886, 2.532, 14.343], [-7.696, 5.605, 16.005], [-2.309, 3.623, 16.213], [-7.552, 2.848, 16.052], [-5.151, 4.184, 16.232], [-2.475, 0.783, 16.294], [-5.104, 1.369, 16.481], [-3.787, 5.086, 18.389], [-3.583, 2.371, 18.353], [-0.916, 1.79, 18.264], [-0.962, 4.576, 18.31], [-6.231, 3.31, 18.531], [-6.365, 0.507, 18.632], [-2.32, 3.38, 20.456], [-2.238, 0.601, 20.407], [-7.615, 4.899, 20.706], [-7.515, 2.15, 20.632], [-4.761, 1.606, 20.67], [-4.915, 4.366, 20.725], [-0.991, 1.222, 22.748], [-1.145, 3.937, 22.79], [-6.285, 3.212, 22.808], [-6.148, 0.51, 22.753], [-3.517, 5.338, 22.813], [-3.49, 2.573, 22.854]]}, "structure_relaxed_in_r2scan": {"lattice_angstrom": [[0.0, 5.545, 0.0], [-7.841, 0.0, 0.0], [-2.64, -1.868, 41.346]], "species": ["Au", "Zn", "Zn", "Zn", "Au", "Au", "Zn", "Au", "Au", "Au", "Zn", "Zn", "Si", "Si", "Ge", "Ge", "Ge", "Si", "Ge", "Si", "Si", "Si", "Ge", "Ge", "Si", "Si", "Ge", "Ge", "Si", "Si", "Ge", "Ge", "Si", "Si", "Ge", "Ge", "Si", "Si", "Ge", "Ge", "Si", "Si", "Ge", "Ge", "Si", "Si", "Ge", "Ge", "Si", "Si", "Ge", "Ge", "Ge", "Ge", "Si", "Si", "Si", "Ge", "Si", "Ge", "Ge", "Ge", "Si", "Si", "Zn", "Zn", "Au", "Au", "Au", "Zn", "Au", "Au", "Zn", "Zn", "Zn", "Au", "Au", "Zn", "Au", "Zn", "Au", "Zn", "Au", "Zn", "Au", "Zn", "Au", "Zn", "Au", "Zn", "Au", "Zn", "Au", "Zn"], "cartesian_positions_angstrom": [[-4.925, 1.356, -16.451], [-2.338, 0.819, -16.253], [-5.12, 4.137, -16.268], [-7.628, 2.815, -16.038], [-2.374, 3.632, -16.228], [-7.571, 5.59, -16.014], [-3.841, 2.521, -14.214], [-3.886, 5.306, -14.043], [-1.376, 1.791, -13.972], [-6.3, 1.774, -13.919], [-1.269, 4.705, -13.915], [-6.423, 4.626, -13.796], [-1.903, 2.713, -11.791], [-5.915, 2.728, -11.75], [-3.916, 4.113, -11.764], [-0.008, 4.206, -11.692], [-1.97, 1.38, -9.804], [-3.915, 5.538, -9.823], [-5.873, 1.364, -9.789], [-0.004, 5.578, -9.765], [-1.968, 2.774, -7.85], [-5.87, 2.776, -7.847], [-3.918, 4.163, -7.848], [-7.842, 4.148, -7.842], [-3.919, 0.003, -5.884], [0.002, -0.003, -5.884], [-5.88, 1.389, -5.885], [-1.959, 1.389, -5.886], [-1.96, 2.772, -3.921], [-5.881, 2.772, -3.921], [-3.921, 4.158, -3.921], [0.0, 4.158, -3.921], [0.0, 0.0, -1.96], [-3.921, 0.0, -1.96], [-1.96, 1.386, -1.96], [-5.881, 1.386, -1.96], [-5.881, 2.772, 0.0], [-1.96, 2.772, 0.0], [0.0, 4.158, 0.0], [-3.921, 4.158, 0.0], [-3.921, 0.0, 1.96], [0.0, 0.0, 1.96], [-5.881, 1.386, 1.96], [-1.96, 1.386, 1.96], [-1.96, 2.772, 3.921], [-5.881, 2.772, 3.921], [-3.921, 4.158, 3.921], [0.0, 4.158, 3.921], [-0.0, -0.005, 5.882], [-3.919, 0.002, 5.881], [-1.96, 1.386, 5.883], [-5.88, 1.385, 5.879], [-7.84, 4.141, 7.836], [-3.914, 4.158, 7.841], [-5.866, 2.773, 7.834], [-1.966, 2.768, 7.846], [0.006, 5.572, 9.754], [-5.862, 1.356, 9.766], [-3.907, 5.525, 9.817], [-1.961, 1.366, 9.796], [0.02, 4.191, 11.672], [-3.909, 4.087, 11.746], [-5.909, 2.701, 11.729], [-1.888, 2.71, 11.775], [-6.45, 4.584, 13.818], [-1.297, 4.653, 13.871], [-6.308, 1.733, 13.886], [-1.402, 1.741, 13.94], [-3.893, 5.28, 14.017], [-3.858, 2.487, 14.213], [-7.667, 5.597, 15.982], [-2.384, 3.587, 16.202], [-7.603, 2.836, 15.972], [-5.135, 4.16, 16.217], [-2.472, 0.776, 16.218], [-5.079, 1.365, 16.454], [-3.696, 5.105, 18.374], [-3.646, 2.337, 18.44], [-0.956, 1.805, 18.244], [-0.964, 4.572, 18.291], [-6.263, 3.315, 18.521], [-6.329, 0.533, 18.665], [-2.359, 3.414, 20.492], [-2.259, 0.652, 20.488], [-7.655, 4.926, 20.701], [-7.536, 2.174, 20.697], [-4.806, 1.69, 20.799], [-4.931, 4.441, 20.719], [-1.013, 1.166, 22.85], [-1.123, 3.913, 22.832], [-6.234, 3.291, 22.931], [-6.175, 0.517, 22.793], [-3.559, 5.352, 22.93], [-3.491, 2.593, 22.982]]}}, {"contact_face": "(100)", "contact_strains_percent": [1.7, -4.2], "area_angstrom2": 87.0, "formula": "Au37Ge52Si52Zn45", "electron_barrier_eV": 0.92, "hole_barrier_eV": 0.12, "interface_energy_J_per_m2": 0.78, "k_mesh": [4, 4, 1], "largest_force_eV_per_angstrom": 0.039, "relaxation_settled": true, "thickest_mixed_layer_angstrom": 0.0, "contact_atoms": 82, "contact_atoms_over_3.6_angstrom_from_the_semiconductors": 63, "structure_from_the_learned_potential": {"lattice_angstrom": [[7.841, 5.545, 0.0], [-7.841, 5.545, 0.0], [3.037, -1.253, 40.992]], "species": ["Zn", "Zn", "Zn", "Zn", "Zn", "Zn", "Zn", "Zn", "Zn", "Au", "Au", "Au", "Au", "Au", "Au", "Au", "Au", "Au", "Zn", "Zn", "Zn", "Zn", "Zn", "Zn", "Zn", "Zn", "Zn", "Au", "Si", "Ge", "Si", "Ge", "Si", "Ge", "Si", "Ge", "Ge", "Si", "Ge", "Si", "Ge", "Si", "Ge", "Si", "Si", "Si", "Si", "Ge", "Si", "Ge", "Ge", "Ge", "Si", "Si", "Si", "Si", "Ge", "Ge", "Ge", "Ge", "Si", "Si", "Si", "Si", "Ge", "Ge", "Ge", "Ge", "Si", "Si", "Si", "Si", "Ge", "Ge", "Ge", "Ge", "Si", "Si", "Si", "Si", "Ge", "Ge", "Ge", "Ge", "Si", "Si", "Si", "Si", "Ge", "Ge", "Ge", "Ge", "Si", "Si", "Si", "Si", "Ge", "Ge", "Ge", "Ge", "Si", "Si", "Si", "Si", "Ge", "Ge", "Ge", "Ge", "Ge", "Ge", "Ge", "Ge", "Si", "Si", "Si", "Si", "Si", "Si", "Ge", "Ge", "Si", "Si", "Ge", "Ge", "Ge", "Ge", "Si", "Si", "Ge", "Si", "Ge", "Si", "Zn", "Zn", "Zn", "Zn", "Zn", "Zn", "Zn", "Zn", "Zn", "Au", "Au", "Au", "Au", "Au", "Au", "Au", "Au", "Au", "Zn", "Zn", "Zn", "Zn", "Zn", "Zn", "Zn", "Zn", "Zn", "Au", "Au", "Au", "Au", "Au", "Au", "Au", "Au", "Au", "Zn", "Zn", "Zn", "Zn", "Zn", "Zn", "Zn", "Zn", "Zn", "Au", "Au", "Au", "Au", "Au", "Au", "Au", "Au", "Au"], "cartesian_positions_angstrom": [[1.745, 7.199, -17.328], [4.16, 5.347, -17.343], [-0.112, 4.616, -17.261], [2.362, 2.912, -17.327], [-1.87, 2.343, -17.278], [-4.336, 4.031, -17.297], [-0.989, 9.023, -17.41], [-7.148, 5.998, -17.354], [-2.637, 6.538, -17.321], [-4.904, 6.257, -15.926], [-3.189, 8.696, -15.806], [1.186, 9.376, -15.793], [-0.421, 6.901, -15.726], [2.023, 5.08, -15.65], [6.323, 5.604, -15.732], [3.876, 7.451, -15.609], [0.201, 2.468, -15.526], [-2.184, 4.496, -15.513], [2.466, 2.907, -14.294], [-4.471, 4.1, -14.287], [-1.008, 9.023, -14.221], [-0.048, 4.942, -14.012], [-1.899, 1.987, -13.982], [4.159, 5.288, -14.031], [1.718, 7.219, -14.012], [-7.355, 5.751, -13.912], [-2.42, 6.752, -13.897], [-4.898, 6.295, -13.0], [-1.994, 8.273, -11.907], [0.05, 9.754, -11.857], [1.912, 8.227, -11.838], [3.984, 4.253, -11.81], [-1.954, 2.808, -11.79], [0.05, 4.119, -11.772], [2.078, 2.765, -11.736], [-3.995, 4.127, -11.707], [-1.934, 6.913, -9.884], [-0.015, 11.108, -9.86], [5.872, 6.961, -9.828], [0.023, 5.516, -9.832], [1.957, 6.918, -9.822], [3.933, 5.563, -9.817], [-5.873, 6.934, -9.765], [-3.927, 5.546, -9.781], [-1.952, 8.303, -7.899], [1.961, 8.321, -7.867], [-1.949, 2.769, -7.842], [0.0, 9.713, -7.885], [1.957, 2.786, -7.822], [3.932, 4.159, -7.863], [-0.001, 4.171, -7.838], [-3.906, 4.153, -7.823], [-3.917, 5.55, -5.874], [-0.001, -0.011, -5.896], [0.0, 5.555, -5.878], [3.925, 5.539, -5.89], [1.966, 6.938, -5.893], [-1.957, 6.943, -5.901], [5.887, 6.926, -5.881], [-5.882, 6.928, -5.875], [-1.96, 8.317, -3.921], [1.96, 2.772, -3.921], [1.96, 8.317, -3.921], [-1.96, 2.772, -3.921], [-3.921, 4.158, -3.921], [0.0, 9.703, -3.921], [0.0, 4.158, -3.921], [3.921, 4.158, -3.921], [0.0, 0.0, -1.96], [3.921, 5.545, -1.96], [-3.921, 5.545, -1.96], [0.0, 5.545, -1.96], [-1.96, 6.931, -1.96], [-5.881, 6.931, -1.96], [1.96, 6.931, -1.96], [5.881, 6.931, -1.96], [1.96, 2.772, 0.0], [-1.96, 2.772, 0.0], [-1.96, 8.317, 0.0], [1.96, 8.317, 0.0], [0.0, 9.703, 0.0], [3.921, 4.158, 0.0], [-3.921, 4.158, 0.0], [0.0, 4.158, 0.0], [3.921, 5.545, 1.96], [0.0, 5.545, 1.96], [-7.841, 5.545, 1.96], [-3.921, 5.545, 1.96], [-5.881, 6.931, 1.96], [5.881, 6.931, 1.96], [-1.96, 6.931, 1.96], [1.96, 6.931, 1.96], [-1.96, 2.772, 3.921], [1.96, 8.317, 3.921], [1.96, 2.772, 3.921], [-1.96, 8.317, 3.921], [3.921, 4.158, 3.921], [0.0, 4.158, 3.921], [0.0, 9.703, 3.921], [-3.921, 4.158, 3.921], [-0.006, 5.536, 5.882], [-3.922, 5.551, 5.874], [3.914, 5.533, 5.899], [-0.002, 0.002, 5.887], [5.874, 6.928, 5.887], [1.957, 6.925, 5.877], [-5.882, 6.939, 5.901], [-1.957, 6.936, 5.885], [-0.014, 4.147, 7.844], [-3.927, 4.16, 7.827], [3.919, 4.156, 7.881], [0.007, 9.718, 7.861], [1.96, 8.313, 7.833], [-1.956, 8.324, 7.852], [1.951, 2.769, 7.888], [-1.975, 2.752, 7.866], [-3.938, 5.562, 9.773], [0.001, 5.552, 9.782], [1.962, 6.909, 9.776], [-1.974, 6.913, 9.787], [-0.009, 11.094, 9.849], [3.902, 5.515, 9.875], [5.87, 6.918, 9.853], [-5.882, 6.952, 9.885], [-3.941, 4.168, 11.679], [-0.029, 9.61, 11.711], [1.97, 8.301, 11.703], [-1.94, 2.863, 11.73], [0.031, 4.256, 11.776], [-1.996, 8.207, 11.801], [3.979, 4.195, 11.907], [1.882, 2.716, 11.951], [1.358, 1.196, 13.938], [-2.181, 7.089, 13.908], [2.058, 7.492, 13.897], [-4.067, 4.964, 13.92], [0.177, 5.381, 13.933], [4.482, 5.722, 13.976], [-1.556, 2.413, 13.996], [-0.47, 10.01, 14.026], [2.905, 3.449, 14.262], [-6.122, 4.482, 15.502], [-1.931, 4.902, 15.474], [4.108, 8.014, 15.49], [-0.073, 7.58, 15.472], [0.542, 3.197, 15.63], [-2.572, 9.262, 15.64], [2.309, 5.602, 15.68], [-4.302, 6.861, 15.699], [6.841, 6.232, 15.8], [1.256, 1.042, 17.228], [4.578, 5.884, 17.218], [2.916, 3.464, 17.238], [-4.009, 4.595, 17.221], [2.01, 7.874, 17.201], [-2.131, 7.099, 17.235], [0.141, 5.375, 17.222], [-1.586, 2.892, 17.254], [-0.422, 9.585, 17.268], [-1.908, 4.996, 18.912], [-0.078, 7.473, 18.928], [1.674, 9.94, 18.888], [0.692, 3.207, 18.805], [2.39, 5.678, 18.758], [4.173, 8.043, 18.895], [-4.402, 6.808, 18.778], [5.152, 3.72, 18.802], [6.819, 6.248, 18.778], [-4.057, 4.685, 20.525], [-2.324, 7.152, 20.486], [-0.572, 9.657, 20.433], [-1.425, 2.83, 20.44], [0.348, 5.324, 20.503], [2.065, 7.755, 20.57], [1.178, 1.032, 20.353], [2.926, 3.494, 20.327], [4.652, 5.881, 20.402], [-1.835, 4.974, 22.086], [-0.19, 7.481, 22.069], [1.55, 9.991, 22.105], [0.788, 3.159, 22.017], [2.58, 5.542, 22.126], [4.295, 8.069, 22.075], [-4.553, 6.88, 21.999], [5.051, 3.776, 22.056], [6.885, 6.24, 22.021]]}, "structure_relaxed_in_r2scan": {"lattice_angstrom": [[7.841, 5.545, 0.0], [-7.841, 5.545, 0.0], [3.033, -1.263, 40.994]], "species": ["Zn", "Zn", "Zn", "Zn", "Zn", "Zn", "Zn", "Zn", "Zn", "Au", "Au", "Au", "Au", "Au", "Au", "Au", "Au", "Au", "Zn", "Zn", "Zn", "Zn", "Zn", "Zn", "Zn", "Zn", "Zn", "Au", "Si", "Ge", "Si", "Ge", "Si", "Ge", "Si", "Ge", "Ge", "Si", "Ge", "Si", "Ge", "Si", "Ge", "Si", "Si", "Si", "Si", "Ge", "Si", "Ge", "Ge", "Ge", "Si", "Si", "Si", "Si", "Ge", "Ge", "Ge", "Ge", "Si", "Si", "Si", "Si", "Ge", "Ge", "Ge", "Ge", "Si", "Si", "Si", "Si", "Ge", "Ge", "Ge", "Ge", "Si", "Si", "Si", "Si", "Ge", "Ge", "Ge", "Ge", "Si", "Si", "Si", "Si", "Ge", "Ge", "Ge", "Ge", "Si", "Si", "Si", "Si", "Ge", "Ge", "Ge", "Ge", "Si", "Si", "Si", "Si", "Ge", "Ge", "Ge", "Ge", "Ge", "Ge", "Ge", "Ge", "Si", "Si", "Si", "Si", "Si", "Si", "Ge", "Ge", "Si", "Si", "Ge", "Ge", "Ge", "Ge", "Si", "Si", "Ge", "Si", "Ge", "Si", "Zn", "Zn", "Zn", "Zn", "Zn", "Zn", "Zn", "Zn", "Zn", "Au", "Au", "Au", "Au", "Au", "Au", "Au", "Au", "Au", "Zn", "Zn", "Zn", "Zn", "Zn", "Zn", "Zn", "Zn", "Zn", "Au", "Au", "Au", "Au", "Au", "Au", "Au", "Au", "Au", "Zn", "Zn", "Zn", "Zn", "Zn", "Zn", "Zn", "Zn", "Zn", "Au", "Au", "Au", "Au", "Au", "Au", "Au", "Au", "Au"], "cartesian_positions_angstrom": [[1.779, 7.186, -17.285], [4.13, 5.373, -17.323], [-0.116, 4.618, -17.227], [2.338, 2.908, -17.302], [-1.881, 2.358, -17.256], [-4.304, 4.031, -17.277], [-0.982, 9.025, -17.369], [-7.156, 6.007, -17.337], [-2.613, 6.536, -17.293], [-4.889, 6.256, -15.915], [-3.213, 8.677, -15.774], [1.217, 9.421, -15.764], [-0.384, 6.932, -15.701], [2.018, 5.064, -15.642], [6.289, 5.591, -15.73], [3.89, 7.473, -15.598], [0.182, 2.465, -15.521], [-2.178, 4.509, -15.486], [2.434, 2.904, -14.276], [-4.444, 4.094, -14.252], [-1.01, 9.031, -14.216], [-0.036, 4.955, -13.996], [-1.903, 1.969, -13.959], [4.145, 5.308, -14.026], [1.749, 7.203, -14.006], [-7.383, 5.773, -13.91], [-2.41, 6.739, -13.896], [-4.924, 6.295, -12.961], [-2.009, 8.267, -11.878], [0.034, 9.735, -11.855], [1.905, 8.217, -11.828], [3.972, 4.255, -11.813], [-1.965, 2.806, -11.766], [0.041, 4.117, -11.757], [2.066, 2.778, -11.694], [-4.007, 4.115, -11.672], [-1.932, 6.9, -9.863], [-0.035, 11.108, -9.851], [5.856, 6.958, -9.814], [0.026, 5.509, -9.814], [1.953, 6.912, -9.809], [3.923, 5.561, -9.806], [-5.883, 6.92, -9.754], [-3.928, 5.545, -9.766], [-1.955, 8.305, -7.888], [1.962, 8.322, -7.864], [-1.953, 2.766, -7.833], [-0.004, 9.706, -7.883], [1.949, 2.782, -7.813], [3.924, 4.15, -7.862], [-0.007, 4.163, -7.83], [-3.907, 4.148, -7.818], [-3.916, 5.548, -5.874], [-0.002, -0.01, -5.896], [-0.001, 5.552, -5.878], [3.922, 5.538, -5.892], [1.962, 6.935, -5.892], [-1.958, 6.938, -5.897], [5.883, 6.922, -5.878], [-5.883, 6.923, -5.871], [-1.96, 8.317, -3.921], [1.96, 2.772, -3.921], [1.96, 8.317, -3.921], [-1.96, 2.772, -3.921], [-3.921, 4.158, -3.921], [0.0, 9.703, -3.921], [0.0, 4.158, -3.921], [3.921, 4.158, -3.921], [0.0, 0.0, -1.96], [3.921, 5.545, -1.96], [-3.921, 5.545, -1.96], [0.0, 5.545, -1.96], [-1.96, 6.931, -1.96], [-5.881, 6.931, -1.96], [1.96, 6.931, -1.96], [5.881, 6.931, -1.96], [1.96, 2.772, 0.0], [-1.96, 2.772, 0.0], [-1.96, 8.317, 0.0], [1.96, 8.317, 0.0], [0.0, 9.703, 0.0], [3.921, 4.158, 0.0], [-3.921, 4.158, 0.0], [0.0, 4.158, 0.0], [3.921, 5.545, 1.96], [0.0, 5.545, 1.96], [-7.841, 5.545, 1.96], [-3.921, 5.545, 1.96], [-5.881, 6.931, 1.96], [5.881, 6.931, 1.96], [-1.96, 6.931, 1.96], [1.96, 6.931, 1.96], [-1.96, 2.772, 3.921], [1.96, 8.317, 3.921], [1.96, 2.772, 3.921], [-1.96, 8.317, 3.921], [3.921, 4.158, 3.921], [0.0, 4.158, 3.921], [0.0, 9.703, 3.921], [-3.921, 4.158, 3.921], [-0.007, 5.539, 5.884], [-3.92, 5.551, 5.875], [3.916, 5.538, 5.898], [0.001, 0.004, 5.885], [5.874, 6.928, 5.886], [1.955, 6.924, 5.876], [-5.881, 6.938, 5.899], [-1.959, 6.937, 5.885], [-0.018, 4.147, 7.845], [-3.928, 4.157, 7.822], [3.921, 4.151, 7.877], [0.009, 9.716, 7.854], [1.961, 8.318, 7.825], [-1.952, 8.325, 7.851], [1.951, 2.778, 7.879], [-1.977, 2.757, 7.858], [-3.931, 5.56, 9.764], [0.001, 5.557, 9.778], [1.958, 6.914, 9.764], [-1.971, 6.915, 9.784], [-0.007, 11.099, 9.834], [3.898, 5.531, 9.856], [5.872, 6.916, 9.839], [-5.875, 6.942, 9.86], [-3.937, 4.164, 11.666], [-0.021, 9.61, 11.687], [1.972, 8.299, 11.688], [-1.943, 2.862, 11.703], [0.03, 4.254, 11.779], [-1.994, 8.212, 11.801], [3.977, 4.196, 11.901], [1.886, 2.72, 11.918], [1.4, 1.182, 13.914], [-2.16, 7.06, 13.896], [2.057, 7.459, 13.871], [-4.06, 4.969, 13.907], [0.168, 5.411, 13.925], [4.463, 5.749, 13.964], [-1.586, 2.406, 13.984], [-0.438, 9.996, 14.023], [2.911, 3.448, 14.244], [-6.097, 4.495, 15.5], [-1.939, 4.867, 15.458], [4.081, 8.021, 15.476], [-0.057, 7.61, 15.463], [0.519, 3.174, 15.604], [-2.551, 9.274, 15.623], [2.278, 5.576, 15.658], [-4.268, 6.88, 15.668], [6.84, 6.228, 15.772], [1.262, 1.024, 17.192], [4.56, 5.906, 17.161], [2.911, 3.461, 17.184], [-3.996, 4.597, 17.204], [2.006, 7.873, 17.173], [-2.103, 7.07, 17.203], [0.105, 5.393, 17.181], [-1.623, 2.892, 17.238], [-0.398, 9.587, 17.248], [-1.899, 4.99, 18.931], [-0.075, 7.485, 18.916], [1.691, 9.944, 18.896], [0.685, 3.21, 18.76], [2.38, 5.657, 18.713], [4.142, 8.029, 18.892], [-4.393, 6.82, 18.727], [5.142, 3.735, 18.751], [6.815, 6.243, 18.734], [-4.052, 4.68, 20.53], [-2.332, 7.161, 20.485], [-0.585, 9.654, 20.43], [-1.424, 2.815, 20.432], [0.365, 5.333, 20.502], [2.054, 7.741, 20.576], [1.164, 1.035, 20.356], [2.931, 3.488, 20.323], [4.653, 5.87, 20.402], [-1.821, 4.962, 22.102], [-0.197, 7.48, 22.113], [1.53, 9.974, 22.14], [0.809, 3.17, 22.023], [2.602, 5.555, 22.168], [4.304, 8.049, 22.109], [-4.568, 6.866, 22.013], [5.042, 3.76, 22.068], [6.881, 6.247, 22.021]]}}, {"contact_face": "(111)", "contact_strains_percent": [1.7, -0.4], "area_angstrom2": 87.0, "formula": "Au37Ge52Si52Zn38", "electron_barrier_eV": 0.9, "hole_barrier_eV": 0.13, "interface_energy_J_per_m2": 0.74, "k_mesh": [4, 2, 1], "largest_force_eV_per_angstrom": 0.052, "relaxation_settled": true, "thickest_mixed_layer_angstrom": 0.0, "contact_atoms": 75, "contact_atoms_over_3.6_angstrom_from_the_semiconductors": 53, "structure_from_the_learned_potential": {"lattice_angstrom": [[-7.841, 0.0, 0.0], [-3.921, -11.089, 0.0], [-4.297, -4.102, 40.064]], "species": ["Au", "Au", "Au", "Zn", "Zn", "Zn", "Zn", "Zn", "Au", "Au", "Zn", "Au", "Au", "Au", "Zn", "Au", "Zn", "Au", "Zn", "Au", "Si", "Si", "Si", "Ge", "Si", "Ge", "Ge", "Ge", "Ge", "Ge", "Ge", "Ge", "Si", "Si", "Si", "Si", "Si", "Si", "Si", "Si", "Ge", "Ge", "Ge", "Ge", "Si", "Si", "Si", "Si", "Ge", "Ge", "Ge", "Ge", "Si", "Si", "Si", "Si", "Ge", "Ge", "Ge", "Ge", "Si", "Si", "Si", "Si", "Ge", "Ge", "Ge", "Ge", "Si", "Si", "Si", "Si", "Ge", "Ge", "Ge", "Ge", "Si", "Si", "Si", "Si", "Ge", "Ge", "Ge", "Ge", "Si", "Si", "Si", "Si", "Ge", "Ge", "Ge", "Ge", "Si", "Si", "Si", "Si", "Ge", "Ge", "Ge", "Ge", "Ge", "Ge", "Ge", "Ge", "Si", "Si", "Si", "Si", "Si", "Si", "Ge", "Ge", "Si", "Si", "Ge", "Ge", "Ge", "Ge", "Ge", "Si", "Ge", "Si", "Si", "Si", "Au", "Zn", "Zn", "Zn", "Zn", "Zn", "Au", "Au", "Au", "Au", "Au", "Zn", "Zn", "Zn", "Zn", "Au", "Au", "Au", "Au", "Au", "Zn", "Zn", "Zn", "Zn", "Zn", "Au", "Au", "Au", "Au", "Au", "Zn", "Zn", "Zn", "Zn", "Zn", "Au", "Au", "Au", "Au", "Au", "Zn", "Zn", "Zn", "Zn", "Zn", "Au", "Au", "Au", "Au", "Au", "Zn", "Zn", "Zn", "Zn", "Zn"], "cartesian_positions_angstrom": [[-6.845, -5.381, -16.538], [-7.248, -9.964, -16.251], [-3.236, -7.357, -16.36], [-3.913, -4.72, -15.869], [-3.731, -2.014, -15.693], [-4.242, -9.803, -15.831], [-8.06, -3.087, -15.674], [-8.195, -7.522, -15.671], [-6.179, -0.676, -15.59], [-1.498, -0.973, -14.949], [-5.484, -7.034, -14.814], [-5.78, -3.219, -14.403], [-9.801, -9.08, -14.272], [-2.187, -3.683, -14.121], [-10.056, -6.374, -14.044], [-5.942, -9.408, -13.844], [-4.164, 0.078, -13.8], [-7.588, -5.542, -13.823], [-11.47, -10.824, -13.413], [-4.443, -5.261, -13.266], [-5.826, -2.789, -11.944], [-1.959, -2.729, -11.885], [-9.776, -8.363, -11.918], [-3.912, -1.321, -11.803], [-5.899, -8.338, -11.731], [-7.842, -6.902, -11.737], [-7.803, -1.413, -11.73], [-3.908, -7.015, -11.609], [-5.866, -4.148, -9.909], [-1.955, -4.115, -9.882], [-9.801, -9.714, -9.873], [-5.883, -9.741, -9.785], [-3.928, -0.015, -9.805], [-7.845, -5.509, -9.808], [-7.833, -0.03, -9.784], [-3.9, -5.522, -9.765], [-5.88, -2.794, -7.894], [-9.794, -8.318, -7.892], [-1.959, -2.771, -7.877], [-5.875, -8.318, -7.848], [-7.834, -6.918, -7.853], [-3.928, -1.393, -7.844], [-3.91, -6.926, -7.818], [-7.829, -1.393, -7.821], [-7.841, -5.545, -5.883], [-3.918, -5.54, -5.869], [-3.922, -0.004, -5.885], [0.006, 0.003, -5.876], [-9.794, -9.693, -5.903], [-5.879, -9.702, -5.882], [-5.878, -4.156, -5.9], [-1.957, -4.151, -5.898], [-5.881, -2.772, -3.921], [-1.96, -2.772, -3.921], [-5.881, -8.317, -3.921], [-9.802, -8.317, -3.921], [-7.841, -6.931, -3.921], [-3.921, -6.931, -3.921], [-3.921, -1.386, -3.921], [-7.841, -1.386, -3.921], [-3.921, 0.0, -1.96], [0.0, 0.0, -1.96], [-3.921, -5.545, -1.96], [-7.841, -5.545, -1.96], [-5.881, -4.158, -1.96], [-1.96, -4.158, -1.96], [-5.881, -9.703, -1.96], [-9.802, -9.703, -1.96], [-5.881, -8.317, 0.0], [-9.802, -8.317, 0.0], [-1.96, -2.772, 0.0], [-5.881, -2.772, 0.0], [-3.921, -1.386, 0.0], [-7.841, -1.386, 0.0], [-3.921, -6.931, 0.0], [-7.841, -6.931, 0.0], [-3.921, -5.545, 1.96], [-7.841, -5.545, 1.96], [0.0, 0.0, 1.96], [-3.921, 0.0, 1.96], [-5.881, -9.703, 1.96], [-9.802, -9.703, 1.96], [-1.96, -4.158, 1.96], [-5.881, -4.158, 1.96], [-1.96, -2.772, 3.921], [-5.881, -2.772, 3.921], [-9.802, -8.317, 3.921], [-5.881, -8.317, 3.921], [-3.921, -6.931, 3.921], [-7.841, -6.931, 3.921], [-7.841, -1.386, 3.921], [-3.921, -1.386, 3.921], [-0.007, 0.007, 5.873], [-3.921, -0.005, 5.89], [-7.841, -5.543, 5.882], [-3.93, -5.541, 5.871], [-1.963, -4.155, 5.893], [-5.882, -4.14, 5.904], [-9.8, -9.708, 5.871], [-5.888, -9.697, 5.906], [-3.938, -6.952, 7.805], [-7.853, -6.933, 7.843], [-7.848, -1.37, 7.832], [-3.907, -1.366, 7.875], [-1.959, -2.766, 7.863], [-9.813, -8.335, 7.834], [-5.877, -2.75, 7.882], [-5.9, -8.337, 7.905], [-3.937, -5.542, 9.734], [-7.847, -5.526, 9.788], [-1.979, -4.164, 9.821], [-9.807, -9.738, 9.783], [-7.866, -0.034, 9.823], [-3.919, -0.01, 9.876], [-5.885, -4.148, 9.84], [-5.878, -9.688, 9.93], [-3.852, -6.938, 11.656], [-7.84, -6.841, 11.771], [-7.921, -1.485, 11.733], [-9.735, -8.32, 11.706], [-3.981, -1.384, 11.856], [-5.93, -2.824, 11.871], [-2.081, -2.88, 11.898], [-5.884, -8.264, 11.953], [-3.067, -4.998, 13.119], [-9.546, -9.601, 13.644], [-0.275, -0.052, 13.628], [-8.102, -5.36, 13.74], [-5.111, -6.436, 13.992], [-3.26, -0.297, 13.989], [-5.874, -3.915, 14.028], [-5.778, -9.123, 14.224], [-1.862, -2.978, 14.486], [-5.808, -0.87, 14.703], [-9.739, -7.304, 15.05], [-7.146, -7.31, 15.657], [-3.247, -5.026, 15.708], [-7.412, -2.622, 15.74], [-3.385, -9.629, 15.62], [-1.421, -0.555, 15.93], [-8.267, -9.743, 15.971], [-8.365, -5.026, 16.393], [-4.521, -7.305, 16.41], [-4.53, -2.81, 16.314], [-5.994, -0.597, 17.317], [-5.959, -9.417, 17.276], [-9.78, -7.246, 17.618], [-5.823, -5.013, 17.151], [-1.995, -2.801, 17.284], [-3.291, -4.989, 18.35], [-7.288, -2.817, 18.381], [-3.403, -0.559, 18.078], [-11.181, -9.507, 18.218], [-7.203, -7.17, 18.383], [-4.638, -2.744, 18.963], [-0.83, -0.596, 18.892], [-8.571, -9.42, 18.932], [-4.58, -7.233, 19.092], [-8.581, -5.025, 19.205], [-9.893, -7.222, 20.258], [-5.922, -4.984, 19.898], [-2.06, -2.827, 20.078], [-6.026, -0.576, 20.009], [-6.002, -9.409, 19.997], [-3.369, -5.018, 21.169], [-7.348, -2.808, 21.088], [-3.405, -0.55, 20.81], [-11.258, -9.475, 20.885], [-7.316, -7.244, 21.192], [-8.671, -9.52, 21.718], [-4.741, -7.257, 21.772], [-8.609, -5.034, 21.957], [-4.692, -2.778, 21.627], [-0.895, -0.542, 21.697], [-10.042, -7.105, 22.909], [-5.956, -5.006, 22.558], [-2.231, -2.685, 22.815], [-6.163, -0.781, 22.698], [-6.009, -9.388, 22.78]]}, "structure_relaxed_in_r2scan": {"lattice_angstrom": [[-7.841, 0.0, 0.0], [-3.921, -11.089, 0.0], [-4.323, -4.156, 40.026]], "species": ["Au", "Au", "Au", "Zn", "Zn", "Zn", "Zn", "Zn", "Au", "Au", "Zn", "Au", "Au", "Au", "Zn", "Au", "Zn", "Au", "Zn", "Au", "Si", "Si", "Si", "Ge", "Si", "Ge", "Ge", "Ge", "Ge", "Ge", "Ge", "Ge", "Si", "Si", "Si", "Si", "Si", "Si", "Si", "Si", "Ge", "Ge", "Ge", "Ge", "Si", "Si", "Si", "Si", "Ge", "Ge", "Ge", "Ge", "Si", "Si", "Si", "Si", "Ge", "Ge", "Ge", "Ge", "Si", "Si", "Si", "Si", "Ge", "Ge", "Ge", "Ge", "Si", "Si", "Si", "Si", "Ge", "Ge", "Ge", "Ge", "Si", "Si", "Si", "Si", "Ge", "Ge", "Ge", "Ge", "Si", "Si", "Si", "Si", "Ge", "Ge", "Ge", "Ge", "Si", "Si", "Si", "Si", "Ge", "Ge", "Ge", "Ge", "Ge", "Ge", "Ge", "Ge", "Si", "Si", "Si", "Si", "Si", "Si", "Ge", "Ge", "Si", "Si", "Ge", "Ge", "Ge", "Ge", "Ge", "Si", "Ge", "Si", "Si", "Si", "Au", "Zn", "Zn", "Zn", "Zn", "Zn", "Au", "Au", "Au", "Au", "Au", "Zn", "Zn", "Zn", "Zn", "Au", "Au", "Au", "Au", "Au", "Zn", "Zn", "Zn", "Zn", "Zn", "Au", "Au", "Au", "Au", "Au", "Zn", "Zn", "Zn", "Zn", "Zn", "Au", "Au", "Au", "Au", "Au", "Zn", "Zn", "Zn", "Zn", "Zn", "Au", "Au", "Au", "Au", "Au", "Zn", "Zn", "Zn", "Zn", "Zn"], "cartesian_positions_angstrom": [[-6.768, -5.412, -16.515], [-7.247, -9.963, -16.204], [-3.208, -7.314, -16.309], [-3.962, -4.726, -15.84], [-3.736, -2.049, -15.641], [-4.223, -9.784, -15.784], [-8.071, -3.11, -15.672], [-8.152, -7.538, -15.577], [-6.153, -0.674, -15.559], [-1.511, -0.99, -14.923], [-5.484, -7.088, -14.658], [-5.815, -3.229, -14.394], [-9.817, -9.077, -14.262], [-2.174, -3.717, -14.134], [-10.043, -6.388, -13.986], [-5.918, -9.491, -13.779], [-4.186, 0.098, -13.761], [-7.583, -5.5, -13.821], [-11.451, -10.839, -13.416], [-4.424, -5.227, -13.235], [-5.838, -2.762, -11.958], [-1.965, -2.758, -11.888], [-9.769, -8.361, -11.906], [-3.903, -1.334, -11.797], [-5.912, -8.324, -11.726], [-7.845, -6.896, -11.748], [-7.831, -1.42, -11.737], [-3.914, -7.03, -11.607], [-5.87, -4.138, -9.925], [-1.96, -4.112, -9.874], [-9.806, -9.72, -9.872], [-5.889, -9.738, -9.785], [-3.928, -0.018, -9.798], [-7.85, -5.502, -9.811], [-7.844, -0.03, -9.786], [-3.899, -5.515, -9.764], [-5.883, -2.784, -7.901], [-9.797, -8.31, -7.897], [-1.961, -2.761, -7.872], [-5.88, -8.313, -7.851], [-7.838, -6.915, -7.858], [-3.93, -1.392, -7.838], [-3.917, -6.926, -7.824], [-7.835, -1.389, -7.822], [-7.842, -5.544, -5.885], [-3.918, -5.539, -5.871], [-3.924, -0.0, -5.883], [0.005, 0.006, -5.875], [-9.798, -9.691, -5.907], [-5.883, -9.701, -5.885], [-5.882, -4.154, -5.908], [-1.959, -4.151, -5.899], [-5.881, -2.772, -3.921], [-1.96, -2.772, -3.921], [-5.881, -8.317, -3.921], [-9.802, -8.317, -3.921], [-7.841, -6.931, -3.921], [-3.921, -6.931, -3.921], [-3.921, -1.386, -3.921], [-7.841, -1.386, -3.921], [-3.921, 0.0, -1.96], [0.0, 0.0, -1.96], [-3.921, -5.545, -1.96], [-7.841, -5.545, -1.96], [-5.881, -4.158, -1.96], [-1.96, -4.158, -1.96], [-5.881, -9.703, -1.96], [-9.802, -9.703, -1.96], [-5.881, -8.317, 0.0], [-9.802, -8.317, 0.0], [-1.96, -2.772, 0.0], [-5.881, -2.772, 0.0], [-3.921, -1.386, 0.0], [-7.841, -1.386, 0.0], [-3.921, -6.931, 0.0], [-7.841, -6.931, 0.0], [-3.921, -5.545, 1.96], [-7.841, -5.545, 1.96], [0.0, 0.0, 1.96], [-3.921, 0.0, 1.96], [-5.881, -9.703, 1.96], [-9.802, -9.703, 1.96], [-1.96, -4.158, 1.96], [-5.881, -4.158, 1.96], [-1.96, -2.772, 3.921], [-5.881, -2.772, 3.921], [-9.802, -8.317, 3.921], [-5.881, -8.317, 3.921], [-3.921, -6.931, 3.921], [-7.841, -6.931, 3.921], [-7.841, -1.386, 3.921], [-3.921, -1.386, 3.921], [-0.004, 0.006, 5.874], [-3.919, -0.003, 5.891], [-7.84, -5.546, 5.886], [-3.928, -5.542, 5.871], [-1.962, -4.158, 5.895], [-5.883, -4.145, 5.903], [-9.8, -9.707, 5.875], [-5.887, -9.697, 5.906], [-3.935, -6.953, 7.806], [-7.853, -6.933, 7.847], [-7.848, -1.374, 7.831], [-3.909, -1.372, 7.87], [-1.959, -2.765, 7.865], [-9.81, -8.334, 7.838], [-5.877, -2.75, 7.88], [-5.896, -8.331, 7.903], [-3.935, -5.537, 9.725], [-7.839, -5.524, 9.789], [-1.972, -4.154, 9.835], [-9.807, -9.74, 9.788], [-7.862, -0.034, 9.816], [-3.922, -0.011, 9.866], [-5.882, -4.147, 9.843], [-5.876, -9.689, 9.926], [-3.842, -6.946, 11.637], [-7.842, -6.826, 11.781], [-7.898, -1.481, 11.738], [-9.729, -8.316, 11.712], [-3.992, -1.4, 11.849], [-5.937, -2.849, 11.887], [-2.066, -2.856, 11.918], [-5.885, -8.259, 11.935], [-3.012, -5.01, 13.084], [-9.531, -9.59, 13.651], [-0.244, -0.014, 13.61], [-8.081, -5.309, 13.725], [-5.087, -6.438, 13.94], [-3.289, -0.258, 13.968], [-5.828, -3.907, 14.073], [-5.768, -9.12, 14.21], [-1.857, -2.985, 14.489], [-5.803, -0.846, 14.718], [-9.767, -7.278, 15.032], [-7.158, -7.298, 15.592], [-3.316, -4.986, 15.663], [-7.409, -2.612, 15.743], [-3.386, -9.614, 15.622], [-1.436, -0.539, 15.882], [-8.299, -9.696, 16.008], [-8.368, -5.033, 16.358], [-4.533, -7.305, 16.369], [-4.514, -2.758, 16.342], [-6.005, -0.649, 17.331], [-5.929, -9.414, 17.253], [-9.794, -7.252, 17.607], [-5.826, -4.984, 17.079], [-1.956, -2.799, 17.253], [-3.284, -4.968, 18.308], [-7.306, -2.848, 18.41], [-3.388, -0.541, 18.016], [-11.158, -9.558, 18.223], [-7.168, -7.17, 18.324], [-4.616, -2.719, 18.995], [-0.839, -0.618, 18.897], [-8.549, -9.426, 18.911], [-4.555, -7.252, 19.044], [-8.58, -5.063, 19.169], [-9.912, -7.244, 20.261], [-5.909, -4.981, 19.855], [-2.027, -2.867, 20.128], [-6.028, -0.588, 20.045], [-6.004, -9.423, 20.002], [-3.372, -5.038, 21.153], [-7.346, -2.81, 21.131], [-3.401, -0.592, 20.795], [-11.263, -9.474, 20.887], [-7.328, -7.224, 21.091], [-8.624, -9.53, 21.681], [-4.778, -7.231, 21.724], [-8.625, -5.071, 21.951], [-4.68, -2.812, 21.645], [-0.92, -0.514, 21.746], [-10.095, -7.121, 22.909], [-5.994, -5.025, 22.549], [-2.25, -2.7, 22.86], [-6.137, -0.84, 22.757], [-6.016, -9.339, 22.854]]}}, {"contact_face": "(210)", "contact_strains_percent": [1.7, -3.5], "area_angstrom2": 65.2, "formula": "Au25Ge39Si39Zn24", "electron_barrier_eV": 0.81, "hole_barrier_eV": 0.22, "interface_energy_J_per_m2": 0.69, "k_mesh": [4, 4, 1], "largest_force_eV_per_angstrom": 0.066, "relaxation_settled": true, "thickest_mixed_layer_angstrom": 0.0, "contact_atoms": 49, "contact_atoms_over_3.6_angstrom_from_the_semiconductors": 33, "structure_from_the_learned_potential": {"lattice_angstrom": [[3.921, 5.545, 0.0], [-7.841, 5.545, 0.0], [-2.569, 2.431, 37.916]], "species": ["Au", "Au", "Au", "Zn", "Zn", "Zn", "Au", "Zn", "Au", "Zn", "Au", "Au", "Au", "Zn", "Ge", "Si", "Ge", "Si", "Si", "Ge", "Si", "Ge", "Ge", "Si", "Ge", "Si", "Si", "Si", "Si", "Ge", "Ge", "Ge", "Si", "Si", "Si", "Ge", "Ge", "Ge", "Si", "Si", "Si", "Ge", "Ge", "Ge", "Si", "Si", "Si", "Ge", "Ge", "Ge", "Si", "Si", "Si", "Ge", "Ge", "Ge", "Si", "Si", "Si", "Ge", "Ge", "Ge", "Si", "Si", "Si", "Ge", "Ge", "Ge", "Si", "Si", "Si", "Ge", "Ge", "Ge", "Ge", "Ge", "Ge", "Si", "Si", "Si", "Si", "Ge", "Si", "Si", "Ge", "Ge", "Ge", "Si", "Ge", "Ge", "Si", "Si", "Zn", "Au", "Au", "Au", "Zn", "Au", "Zn", "Au", "Zn", "Zn", "Zn", "Au", "Au", "Au", "Zn", "Zn", "Zn", "Au", "Au", "Au", "Zn", "Zn", "Zn", "Au", "Au", "Au", "Zn", "Zn", "Zn", "Au", "Au", "Au", "Zn", "Zn", "Zn"], "cartesian_positions_angstrom": [[-6.726, 6.16, -16.368], [-4.008, 4.02, -16.443], [-1.329, 2.426, -16.133], [-1.609, 4.845, -15.219], [1.088, 3.343, -15.29], [-4.13, 7.684, -15.167], [3.269, 4.677, -14.299], [-2.021, 9.878, -14.49], [-1.674, 7.334, -14.132], [-3.162, 2.819, -14.103], [0.541, 5.565, -13.942], [-3.741, 5.472, -13.779], [-6.229, 6.89, -13.69], [-0.98, 1.584, -13.621], [-3.951, 9.62, -11.852], [-1.956, 8.264, -11.888], [0.078, 4.264, -11.79], [-1.903, 2.864, -11.765], [1.908, 2.701, -11.742], [-3.955, 4.153, -11.668], [-3.932, 11.046, -9.884], [1.997, 6.952, -9.832], [-1.947, 6.94, -9.857], [0.027, 5.592, -9.815], [-5.904, 6.895, -9.777], [-3.911, 5.573, -9.764], [-1.96, 8.323, -7.881], [-1.935, 2.782, -7.858], [-5.894, 8.308, -7.839], [-3.932, 9.696, -7.881], [0.014, 4.188, -7.852], [-3.907, 4.154, -7.831], [-3.917, 5.548, -5.878], [-7.843, 5.534, -5.9], [0.004, 5.557, -5.88], [-1.958, 6.942, -5.9], [-5.883, 6.926, -5.878], [1.972, 6.938, -5.891], [-1.96, 8.317, -3.921], [-5.881, 8.317, -3.921], [-1.96, 2.772, -3.921], [-3.921, 4.158, -3.921], [-3.921, 9.703, -3.921], [0.0, 4.158, -3.921], [-3.921, 5.545, -1.96], [0.0, 0.0, -1.96], [0.0, 5.545, -1.96], [-1.96, 6.931, -1.96], [-5.881, 6.931, -1.96], [1.96, 6.931, -1.96], [-1.96, 8.317, 0.0], [-5.881, 8.317, 0.0], [-1.96, 2.772, 0.0], [-3.921, 4.158, 0.0], [-3.921, 9.703, 0.0], [0.0, 4.158, 0.0], [-3.921, 5.545, 1.96], [-7.841, 5.545, 1.96], [0.0, 5.545, 1.96], [-1.96, 6.931, 1.96], [-5.881, 6.931, 1.96], [1.96, 6.931, 1.96], [-1.96, 8.317, 3.921], [1.96, 2.772, 3.921], [-1.96, 2.772, 3.921], [-3.921, 4.158, 3.921], [-3.921, 9.703, 3.921], [0.0, 4.158, 3.921], [-3.924, 5.536, 5.896], [-7.853, 5.539, 5.889], [0.002, 5.554, 5.872], [-1.965, 6.932, 5.884], [-5.886, 6.922, 5.887], [1.963, 6.944, 5.903], [0.013, 4.172, 7.827], [-3.948, 9.695, 7.852], [-3.923, 4.155, 7.872], [-1.976, 8.324, 7.845], [-5.897, 8.288, 7.865], [-1.948, 2.783, 7.886], [0.02, 5.594, 9.758], [-1.973, 6.913, 9.783], [-3.962, 11.061, 9.831], [-3.935, 5.54, 9.845], [-5.916, 6.882, 9.833], [1.974, 6.975, 9.886], [0.042, 4.207, 11.673], [-1.944, 8.287, 11.747], [-3.983, 9.584, 11.728], [-3.928, 4.182, 11.829], [-5.966, 8.203, 11.831], [-1.925, 2.832, 11.887], [2.927, 5.303, 13.658], [0.348, 5.623, 13.703], [-2.116, 7.056, 13.8], [-6.378, 6.972, 13.894], [-2.676, 9.706, 14.118], [-4.19, 5.184, 14.168], [-3.813, 2.633, 14.534], [-1.286, 2.249, 14.188], [-1.742, 4.762, 15.124], [0.903, 3.634, 15.279], [-4.241, 7.637, 15.266], [-4.474, 10.076, 16.153], [-1.833, 8.454, 16.459], [0.926, 6.329, 16.38], [-3.252, 3.41, 17.045], [-5.813, 5.525, 16.36], [-0.505, 1.624, 16.631], [-3.238, 6.009, 17.167], [-5.921, 7.903, 17.448], [-0.644, 4.161, 17.519], [-0.876, 6.746, 18.294], [-3.58, 8.577, 18.485], [1.897, 4.802, 18.474], [-5.032, 3.77, 19.224], [-7.342, 5.667, 18.691], [-2.19, 1.911, 18.95], [-2.472, 4.562, 19.456], [-4.852, 6.388, 19.422], [0.37, 2.665, 19.644], [-2.499, 7.03, 20.435], [-5.099, 8.904, 20.793], [0.057, 5.233, 20.378], [-0.029, 7.783, 21.175], [-2.538, 9.382, 21.6], [2.672, 5.961, 20.914]]}, "structure_relaxed_in_r2scan": {"lattice_angstrom": [[3.921, 5.545, 0.0], [-7.841, 5.545, 0.0], [-2.697, 2.257, 37.834]], "species": ["Au", "Au", "Au", "Zn", "Zn", "Zn", "Au", "Zn", "Au", "Zn", "Au", "Au", "Au", "Zn", "Ge", "Si", "Ge", "Si", "Si", "Ge", "Si", "Ge", "Ge", "Si", "Ge", "Si", "Si", "Si", "Si", "Ge", "Ge", "Ge", "Si", "Si", "Si", "Ge", "Ge", "Ge", "Si", "Si", "Si", "Ge", "Ge", "Ge", "Si", "Si", "Si", "Ge", "Ge", "Ge", "Si", "Si", "Si", "Ge", "Ge", "Ge", "Si", "Si", "Si", "Ge", "Ge", "Ge", "Si", "Si", "Si", "Ge", "Ge", "Ge", "Si", "Si", "Si", "Ge", "Ge", "Ge", "Ge", "Ge", "Ge", "Si", "Si", "Si", "Si", "Ge", "Si", "Si", "Ge", "Ge", "Ge", "Si", "Ge", "Ge", "Si", "Si", "Zn", "Au", "Au", "Au", "Zn", "Au", "Zn", "Au", "Zn", "Zn", "Zn", "Au", "Au", "Au", "Zn", "Zn", "Zn", "Au", "Au", "Au", "Zn", "Zn", "Zn", "Au", "Au", "Au", "Zn", "Zn", "Zn", "Au", "Au", "Au", "Zn", "Zn", "Zn"], "cartesian_positions_angstrom": [[-6.651, 6.15, -16.356], [-3.98, 4.065, -16.417], [-1.234, 2.455, -16.031], [-1.596, 4.842, -15.168], [1.147, 3.359, -15.23], [-4.09, 7.673, -15.161], [3.289, 4.713, -14.27], [-2.014, 9.818, -14.477], [-1.676, 7.284, -14.073], [-3.172, 2.851, -14.07], [0.555, 5.574, -13.903], [-3.765, 5.474, -13.734], [-6.225, 6.86, -13.67], [-0.98, 1.601, -13.561], [-3.969, 9.608, -11.843], [-1.974, 8.259, -11.87], [0.058, 4.262, -11.792], [-1.922, 2.866, -11.709], [1.881, 2.7, -11.751], [-3.974, 4.124, -11.643], [-3.947, 11.04, -9.87], [1.981, 6.939, -9.801], [-1.959, 6.93, -9.848], [0.012, 5.583, -9.801], [-5.925, 6.892, -9.778], [-3.926, 5.581, -9.756], [-1.97, 8.318, -7.882], [-1.948, 2.78, -7.846], [-5.905, 8.302, -7.841], [-3.941, 9.687, -7.88], [0.002, 4.178, -7.849], [-3.921, 4.15, -7.836], [-3.924, 5.544, -5.88], [-7.848, 5.529, -5.9], [-0.0, 5.551, -5.882], [-1.963, 6.94, -5.899], [-5.89, 6.926, -5.879], [1.966, 6.935, -5.884], [-1.96, 8.317, -3.921], [-5.881, 8.317, -3.921], [-1.96, 2.772, -3.921], [-3.921, 4.158, -3.921], [-3.921, 9.703, -3.921], [0.0, 4.158, -3.921], [-3.921, 5.545, -1.96], [0.0, 0.0, -1.96], [0.0, 5.545, -1.96], [-1.96, 6.931, -1.96], [-5.881, 6.931, -1.96], [1.96, 6.931, -1.96], [-1.96, 8.317, 0.0], [-5.881, 8.317, 0.0], [-1.96, 2.772, 0.0], [-3.921, 4.158, 0.0], [-3.921, 9.703, 0.0], [0.0, 4.158, 0.0], [-3.921, 5.545, 1.96], [-7.841, 5.545, 1.96], [0.0, 5.545, 1.96], [-1.96, 6.931, 1.96], [-5.881, 6.931, 1.96], [1.96, 6.931, 1.96], [-1.96, 8.317, 3.921], [1.96, 2.772, 3.921], [-1.96, 2.772, 3.921], [-3.921, 4.158, 3.921], [-3.921, 9.703, 3.921], [0.0, 4.158, 3.921], [-3.916, 5.541, 5.895], [-7.845, 5.544, 5.883], [0.011, 5.555, 5.874], [-1.956, 6.937, 5.888], [-5.879, 6.929, 5.89], [1.97, 6.952, 5.904], [0.031, 4.181, 7.836], [-3.927, 9.7, 7.846], [-3.906, 4.164, 7.875], [-1.956, 8.331, 7.848], [-5.878, 8.301, 7.863], [-1.933, 2.797, 7.883], [0.051, 5.609, 9.762], [-1.948, 6.916, 9.781], [-3.93, 11.083, 9.801], [-3.913, 5.559, 9.835], [-5.887, 6.902, 9.826], [2.003, 6.993, 9.875], [0.088, 4.224, 11.698], [-1.909, 8.323, 11.722], [-3.943, 9.597, 11.69], [-3.894, 4.191, 11.819], [-5.931, 8.213, 11.838], [-1.891, 2.856, 11.871], [2.95, 5.329, 13.586], [0.365, 5.682, 13.696], [-2.075, 7.08, 13.758], [-6.342, 7.01, 13.9], [-2.648, 9.705, 14.107], [-4.16, 5.251, 14.118], [-3.802, 2.718, 14.538], [-1.282, 2.257, 14.169], [-1.754, 4.811, 15.143], [0.858, 3.661, 15.244], [-4.198, 7.669, 15.261], [-4.542, 10.11, 16.048], [-1.826, 8.503, 16.456], [0.916, 6.397, 16.366], [-3.264, 3.448, 17.066], [-5.795, 5.556, 16.296], [-0.478, 1.637, 16.592], [-3.211, 6.041, 17.166], [-5.916, 7.906, 17.398], [-0.653, 4.211, 17.476], [-0.862, 6.764, 18.32], [-3.601, 8.551, 18.486], [1.862, 4.762, 18.453], [-5.099, 3.752, 19.258], [-7.357, 5.629, 18.599], [-2.139, 1.875, 18.879], [-2.514, 4.509, 19.444], [-4.904, 6.354, 19.365], [0.369, 2.623, 19.584], [-2.566, 6.948, 20.417], [-5.145, 8.78, 20.776], [-0.019, 5.146, 20.393], [-0.114, 7.691, 21.144], [-2.622, 9.268, 21.612], [2.59, 5.825, 20.839]]}}], "notes_on_the_results": {"notes": ["the chemical potentials given are in the middle of the range that the two crystals allow; the search could add or remove atoms at those, as if from a reservoir, and the interface energy includes what that gained; had the two crystals been their only source, with pure elements left over, the same cells would give about 0.8 J/m², or less if those elements reacted in turn", "at hole barriers under 0.13 eV the Fermi level is inside r²SCAN's own valence band, whose holes may hold the barrier up"]}, "run_times": ["structure search with the learned potential PET-MAD, 5 runs (94 to 186 atoms): 488 to 1,021 s each on 16 vCPUs (AMD EPYC).", "r²SCAN relaxation in our DFT code, 4 runs (94 to 186 atoms): 55 to 659 s each on 16 vCPUs (AMD EPYC, Intel Xeon).", "r²SCAN single point in our DFT code (94 atoms): 280 s on 16 vCPUs (AMD EPYC).", "r²SCAN single point in our DFT code (186 atoms): 271 s on 60 vCPUs (AMD EPYC).", "r²SCAN single point in our DFT code, 2 runs (127 to 179 atoms): 176 to 259 s each on 16 vCPUs (AMD EPYC, Intel Xeon)."]}